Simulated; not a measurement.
{"formula": "Zr3Sn2Se8", "space_group": "C2/m", "property": "point defect", "of": {"defect": "N on Se's site", "site": ["Se", "4i", 0.1093, 0, 0.3982]}, "method": {"name": "HSE06 supercell at one k-point, with the atoms held where r²SCAN+rVV10 left them after a search in PBEsol, and corrected for its size", "program": "VASP 6.6.1, with our DFT code for the band gap and the permittivities, and pydefect 0.10.1 for the correction"}, "notes": ["Only the nearest neighbours are listed, so longer bonds may be left out.", "A shallow level's depth isn't the hybrid's own, since the model takes its mass and permittivity from the study in r²SCAN."], "caution": "Some of these results are doubtful; see the notes after them.", "values": {"host_band_gap_eV": 0.9, "stable_charges": [0, -1], "transition_levels": [{"charges": "0/-1", "above_valence_band_eV": 0.0, "below_conduction_band_eV": 0.9, "kind": "shallow acceptor"}]}, "structure": {"cell": {"a": 14.494, "b": 7.68, "c": 6.749, "beta": 107.25}, "sites": [["Zr", "2a", 0, 0, 0], ["Zr", "4h", 0, 0.2623, 0.5], ["Sn", "4i", 0.2513, 0, 0.8341], ["Se", "4i", 0.1093, 0, 0.3982], ["Se", "4i", 0.3835, 0, 0.5614], ["Se", "8j", 0.1119, 0.2426, 0.9013]], "relaxed_in": "r²SCAN+rVV10", "starting_structure": "a calculated one from the Alexandria database"}, "ground_state": {"method": "r²SCAN+rVV10", "program": "our DFT code", "energy_above_hull_meV_per_atom": 82, "magnetic_order": "none"}, "notes_on_the_results": {"notes": ["Charges from +1 to −1 were calculated, in a supercell of 52 atoms whose images lie 10.2 Å apart. There, at one mean-value k-point, away from Γ, VASP relaxed twelve defect structures with PBEsol, and then, with r²SCAN+rVV10, the best at each charge that the defect held. A relaxation stops, often at its first step in the second functional, once it is predicted to gain under 4 meV more in the first or 8 meV in the second, and that gain is counted. One that runs out of steps may have up to 50 meV left. The size correction (after Kumagai and Oba) uses a static permittivity of 35 to 97 by axis. Of three sites it is on the one that is lowest at a charge of −1, by 0.40 and 0.44 eV in PBEsol. Its other charges were started only there, and on another site its levels may differ.", "VASP then ran HSE06 on two of the defect's structures and on the perfect cell, with the atoms held. Those are the states that were stable in r²SCAN or might become so, and the hybrid hasn't tested any other charge. The valence-band top is the perfect cell's highest level, moved by r²SCAN's step from its k-point to the true top, and the gap of 0.9 eV is HSE06's by our DFT code. These values leave out spin–orbit coupling, which hardly changes the ground state's gap.", "As the Fermi level rises through the gap, the defect's charge goes from 0 to −1. (0/−1) is shallow: no deeper state of its hole was found, and a hydrogen-like model with a calculated band mass of 0.41 free-electron masses binds it by under 0.01 eV. No positive state was found to be stable in the gap.", "Counting from the valence-band top, the study from r²SCAN+rVV10's energies, in the same gap, has (0/−1) shallow, under 0.01 eV from the valence-band top by a hydrogen-like model.", "At a charge of −1, it has 3 Zr at 2.04 to 2.11 Å, where Se had 3 Zr at 2.68 to 2.77 Å and 1 Sn at 3.05 Å (of which 1 Sn is now 3.71 Å away), and lies 0.8 Å off the site.", "In HSE06 some of the charge is in a band at a charge of 0, so that state is left out.", "These further numbers aren't settled. A state at a charge of 0 isn't counted, since some of the charge is in a band. If it is counted, then by HSE06's own states, at 0 and −1, (0/−1) lies 0.26 eV inside the valence band. The energy of so spread a hole depends on the cell. At its one k-point, the perfect crystal's highest filled level lies 0.46 eV below the valence-band top, and the hole gains up to 0.09 eV by exchange with itself.", "The remaining notes are on the crystal's structure and ground state.", "At its size, the gap in r²SCAN+rVV10 is typically 20 to 40% too narrow, by our tests, and can be under half the real one."], "on_the_method": {"known_error": "Only two deep acceptors' levels were checked, which were 0.06 and 0.13 eV deeper than measured."}}, "run_times": {"this_property": ["Our DFT code, r²SCAN single point, 2 runs (13 atoms): 13 s (30 k-points) and 20 s (120 k-points) on 4 vCPUs (Intel Xeon).", "Our DFT code, r²SCAN single point with band energies, 2 runs (13 atoms, 72 k-points): 12 s (bands at 37 k-points) and 16 s (bands at 117 k-points) on 16 vCPUs (AMD EPYC).", "Our DFT code, r²SCAN single point with band energies, 2 runs (13 atoms): 17 s (60 k-points, bands at 4 k-points) and 19 s (72 k-points, bands at 17 k-points) on 4 vCPUs.", "Our DFT code, HSE06 single point with band energies (13 atoms, 48 k-points, bands at 3 k-points): 7.1 min on 16 vCPUs (Intel Xeon).", "Our DFT code, r²SCAN DFPT Γ-point phonons, permittivity and Born charges with their ground state (13 atoms, 72 k-points, 252-point k-mesh for the density and further k-points of its own for the field's response): 5.4 min on 16 vCPUs (Intel Xeon).", "pydefect, finite-size charge corrections, 12 runs: 2 to 3 s each on 4 vCPUs, summing to 25 s.", "Its runs, timed or not, include those on the perfect crystal, and the semilocal search for the defect's structures."]}}